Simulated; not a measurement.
{"formula": "Rb2YNpSe4", "space_group": "P2/m", "property": "electric field gradients and quadrupole couplings", "method": {"name": "r²SCAN+rVV10", "program": "dft", "known_error": "In our tests on 74 crystals, none a known magnet or with a U, 83 quadrupole couplings lay typically 10% from the measured ones, but small ones can be far off, and in four salts with nearly degenerate d orbitals Fe's Mössbauer splittings were mostly 1.6 to 3 times too large."}, "notes": ["The gradients are for atoms at rest. Vzz is the tensor's principal value of largest size. A coupling is the size of eQVzz/h, for the isotope's tabulated quadrupole moment Q (Stone, IAEA, INDC(NDS)-0833, 2021). A site's number counts its element's sites in the structure's order.", "Spin–orbit coupling is left out, which can move the gradients at and beside Np. In our tests it moved some heavy elements' by next to nothing, and Bi's in Bi₂Se₃ by over half.", "The gradients are those of the magnetic state, whose order, uneven filling of the orbitals or slight distortion can give a site a gradient or an asymmetry that the structure's symmetry forbids. Where it makes a site's atoms differ, the largest is given. An NQR line leaves out the hyperfine field of that order, which would split it.", "The remaining notes are on the crystal's structure and ground state.", "A partly filled 5f shell has several states in r²SCAN, and a calculation can end in one that is up to 0.1 eV per atom above the lowest, with another gap and another ranking of the magnetic orders.", "The ground state's moments on neptunium are the spins alone, without the orbital moments that spin–orbit coupling brings. The real moments on neptunium, and their order, may be quite different, or they may vanish.", "r²SCAN puts the filled 5f levels of neptunium too high and the empty ones too low, so the real gap may be much wider than r²SCAN's.", "The ground state's two gaps alone don't show whether spin–orbit coupling has inverted the bands.", "With spin–orbit coupling a gap in r²SCAN+rVV10 is usually too narrow, unless the bands are inverted, so it needn't be nearer the real one than the gap without.", "r²SCAN+rVV10 can choose the wrong magnetic order, or give one to a crystal that really has none."], "caution": "Some of these results are doubtful; see the notes after them.", "structure": {"cell": {"a": 7.388, "b": 4.264, "c": 8.277, "beta": 107.35}, "sites": [["Rb", "1a", 0, 0, 0], ["Rb", "1e", 0.5, 0.5, 0], ["Y", "1f", 0, 0.5, 0.5], ["Np", "1g", 0.5, 0, 0.5], ["Se", "2m", 0.2272, 0, 0.6989], ["Se", "2n", 0.2605, 0.5, 0.2992]], "relaxed_in": "r²SCAN+rVV10", "starting_structure": "a calculated one from the Alexandria database"}, "values": {"sites": {"Rb1": {"Vzz_1e21_V_per_m2": -5.24, "asymmetry": 0.04, "Vzz_axis": "at 44° to its shortest bond (to Se)", "isotope": "87Rb", "quadrupole_coupling_size_MHz": 16.9, "highest_NQR_line_MHz": 8.46}, "Rb2": {"Vzz_1e21_V_per_m2": -4.71, "asymmetry": 0.06, "Vzz_axis": "at 46° to its shortest bond (to Se)", "isotope": "87Rb", "quadrupole_coupling_size_MHz": 15.2, "highest_NQR_line_MHz": 7.61}, "Y": {"Vzz_1e21_V_per_m2": 1.47, "asymmetry": 0.01}, "Np": {"Vzz_1e21_V_per_m2": null}, "Se1": {"Vzz_1e21_V_per_m2": -2.58, "asymmetry": 0.65}, "Se2": {"Vzz_1e21_V_per_m2": 1.95, "asymmetry": 0.95}}}, "ground_state": {"method": "r²SCAN+rVV10", "program": "dft", "energy_above_hull_meV_per_atom": 3, "magnetic_order": "ferromagnetic", "kind_of_order_is_decided_in_this_method": false}, "notes_on_the_results": {"notes": ["In 10²¹ V/m², Vzz comes out as +10.1 (asymmetry 0.15) at Np. That isn't given as a value, since the f shell may be partly filled, and this calculation can't be relied on for which of its orbitals are filled.", "Where the asymmetry is near 1, Vzz's sign and axis say little.", "The remaining notes are on the crystal's structure and ground state.", "The magnetic order is undecided, since the lowest states are too close to rank with confidence.", "The gap depends on the order: in r²SCAN+rVV10 and on the same k-points, another state, with opposed spins and no net moment, has a gap that is 0.36 eV wider."]}, "run_times": {"this_property": ["r²SCAN+rVV10 single point with electric field gradients (8 atoms, 240 k-points, spin-polarised): 59 s on 16 vCPUs (Intel Xeon)."]}}